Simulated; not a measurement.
{"formula": "Tl3Re2OCl10", "space_group": "I4/mmm", "property": "band gap and magnetic moments under pressure", "method": {"name": "r²SCAN+rVV10, from cells of slightly less and more volume with the shape and atoms relaxed, at 0 K", "program": "dft", "known_error": "In our tests of r²SCAN on nine mostly stiff crystals without moments, the gap's dE/d ln V was on average 1.0 eV from the measured one and its dE/dP 7 meV per GPa, though a soft crystal's error per GPa can be many times that, and those tests say nothing of a magnet's slopes."}, "notes": ["The slopes leave out spin–orbit coupling, which can change them.", "The remaining notes are on the crystal's structure and ground state.", "Without a U, the gap in r²SCAN+rVV10 of a compound with moments on an open d shell can be several times too narrow.", "The magnetic orders were compared without spin–orbit coupling, which is strong on Re, and can change which is lowest.", "r²SCAN+rVV10 can choose the wrong magnetic order, or give one to a crystal that really has none."], "caution": "Some of these results are doubtful; see the notes after them.", "structure": {"cell": {"a": 6.959, "c": 17.197}, "sites": [["Tl", "2a", 0, 0, 0], ["Tl", "4d", 0, 0.5, 0.25], ["Re", "4e", 0, 0, 0.3933], ["O", "2b", 0, 0, 0.5], ["Cl", "4e", 0, 0, 0.2549], ["Cl", "16m", 0.2387, 0.2387, 0.3867]], "relaxed_in": "r²SCAN+rVV10", "starting_structure": "a calculated one, made by putting other elements into a structure from the Materials Project or the Crystallography Open Database and relaxing it with the learned potential PET-OMat"}, "values": {"gap_slope_with_pressure_meV_per_GPa": -26.6, "gap_slope_with_log_volume_eV": 0.7, "least_direct_gap_slope_with_log_volume_eV": 0.36, "log_moment_slope_with_log_volume": 0.32, "hydrostatic_bulk_modulus_GPa": 26.1}, "ground_state": {"method": "r²SCAN+rVV10", "program": "dft", "energy_above_hull_meV_per_atom": 39, "band_gap_eV": 0.21, "band_gap_with_spin_orbit_eV": 0.19, "magnetic_order": "antiferromagnetic"}, "notes_on_the_results": {"notes": ["With 1% less and more volume (steps of 0.01 in ln V), and the shape and atoms relaxed, in the same magnetic order, the pressure changes by +0.27 and −0.25 GPa, which is a bulk modulus of 26.1 GPa. Each 1% of volume changes a by 0.40% and c by 0.21%.", "The r²SCAN+rVV10 gap changes by −7 meV when squeezed and by +7 meV when stretched, so dE/d ln V is 0.70 eV and dE/dP is −26.6 meV per GPa.", "The least direct gap changes by −4 meV when squeezed and by +4 meV when stretched, so its dE/d ln V is 0.36 eV and its dE/dP is −13.9 meV per GPa.", "The integral of the spin density's size, which is 0.27 μB per atom, changes by −0.33% when squeezed and by +0.32% when stretched, so d ln m/d ln V is 0.32.", "Its elastic constants didn't settle whether the structure is mechanically stable, and these results are for it with its symmetry kept.", "A slope of under 1 eV in the volume is within the method's error, so even its sign is unsure.", "The remaining notes are on the crystal's structure and ground state.", "A distortion to a lower symmetry shifts atoms by up to 0.04 Å, which is averaged out in the structure that is given.", "The ground state's band edges weren't searched for again with spin–orbit coupling, so its gap with that may be too wide."]}, "run_times": {"this_property": ["r²SCAN+rVV10 relaxation in a fixed cell, 6 runs (32 atoms, 72 k-points, spin-polarised): from 1.9 min (1 step) to 6.8 min (7 steps) on 16 vCPUs (Intel Xeon), summing to 24 min.", "r²SCAN+rVV10 single point with band energies, 3 runs (32 atoms, 72 k-points, bands at 33 k-points, spin-polarised): 76 s to 1.8 min each on 16 vCPUs (Intel Xeon), summing to 4.6 min.", "Together these used 7.8 vCPU-hours."]}}